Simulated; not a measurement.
{"formula": "RbTa(PO4)2", "space_group": "C2/m", "property": "orbital make-up of the electronic states", "method": {"name": "r²SCAN, with Löwdin's projections of the states", "program": "our DFT code", "known_error": "In our tests on 61 crystals, our DFT code and VASP agreed within 0.05 eV on a centre and 1 point on a share nine times in ten, but another choice of orbitals often changes a share by 10 to 60% of itself, and typically moves a centre by 0.1 eV, or by 0.3 for an early metal's d and 0.7 for a metal's p."}, "notes": ["Our DFT code projects the states on free atoms' orbitals, made orthogonal by Löwdin's method, and our own script averages over energy, so counts and shares are approximate.", "A shell's centre is the mean energy of the middle 80% of its filled states, over all its element's atoms, and its marks are the means around their 10% and 90% points. Its count includes its share of the bonds, so a formally empty shell has one too.", "What a shell has below the lowest energy that is counted, as in the 2s bands of N, O and F, is left out, so its count can be short.", "Energies are from the valence-band top, and states are counted down to −12 eV, or −17 for Rb 4p. A shell may have gaps between its marks, so its centre is a mean and needn't be a level. Weight in a distant band can pull a mark far out, and the centre too.", "The shares of the highest filled and the lowest empty state are means over any states that are degenerate with them. Those within 0.3 eV can differ, since a flatter band nearby can outweigh that state.", "The rest of the states lies in shells that aren't named, such as most elements' outer s, or in no orbital, as between the atoms. Most metals' empty p shells aren't projected on, so their neighbours' counts and shares take in part of that weight.", "These states are calculated without spin–orbit coupling, which would split Rb 4p and Ta 5d.", "The remaining notes are on the crystal's structure and ground state.", "In a wide-gap oxide of Ti, V, Nb, Ta, Mo or W, the gap in r²SCAN is typically 0 to 15% below the measured edge of absorption, by our tests."], "structure": {"cell": {"a": 8.641, "b": 5.24, "c": 8.418, "beta": 93.38}, "sites": [["Rb", "2a", 0, 0, 0], ["Ta", "2c", 0, 0, 0.5], ["P", "4i", 0.3578, 0, 0.7027], ["O", "4i", 0.2149, 0, 0.5807], ["O", "4i", 0.3182, 0, 0.8708], ["O", "8j", 0.0446, 0.2632, 0.3416]], "relaxed_in": "r²SCAN", "starting_structure": "a calculated one from the Materials Project"}, "values": {"filled_shells": {"Rb 4p": {"electrons_per_atom": 6.0, "centre_eV": -7.73, "lower_mark_eV": -7.8, "upper_mark_eV": -7.6}, "Ta 5d": {"electrons_per_atom": 2.3, "centre_eV": -4.88, "lower_mark_eV": -8.5, "upper_mark_eV": -2.0}, "P 3p": {"electrons_per_atom": 1.1, "centre_eV": -5.0, "lower_mark_eV": -7.4, "upper_mark_eV": -1.5}, "O 2p": {"electrons_per_atom": 5.0, "centre_eV": -2.83, "lower_mark_eV": -6.8, "upper_mark_eV": -0.3}}, "shares_within_0.3_eV_of_the_valence_band_top_percent": {"O 2p": 96, "P 3p": 1, "the rest": 2}, "shares_within_0.3_eV_of_the_conduction_band_bottom_percent": {"Ta 5d": 73, "O 2p": 15, "P 3p": 6, "the rest": 7}, "shares_of_the_highest_filled_state_percent": {"O 2p": 97, "P 3p": 1, "the rest": 1}, "shares_of_the_lowest_empty_state_percent": {"Ta 5d": 74, "O 2p": 11, "P 3p": 7, "the rest": 8}}, "ground_state": {"method": "r²SCAN", "program": "our DFT code", "energy_above_hull_meV_per_atom": 0, "magnetic_order": "none"}, "notes_on_the_results": {"notes": ["The highest energy at which Rb 4p holds most of the states is −7.50 eV, and the next band begins 0.25 eV above that."]}, "run_times": {"this_property": ["Our DFT code, r²SCAN single point with density of states (12 atoms, 108 k-points, 1,183-point k-mesh for the density of states): 20 s on 16 vCPUs (AMD EPYC)."]}}